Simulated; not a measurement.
{"formula": "Tm", "space_group": "P6_3/mmc", "property": "relaxed structure and ground state", "method": {"name": "r²SCAN+D3", "program": "our DFT code", "in_general": "The crystal is relaxed with density functional theory in our DFT code, a plane-wave PAW code, using r²SCAN+D3, with spin. That is r²SCAN, a meta-GGA functional, with the D3(BJ) correction for dispersion forces. DFT starts from a learned potential's guess (PET-MAD or PET-OMat) where that lies near the starting structure, and from the starting structure too where the guess goes far. A few collinear magnetic orders are tried wherever a moment survives, and the relaxation keeps the starting symmetry unless such an order lowers it. All this is at 0 K, for perfectly ordered crystals, without zero-point energy, spin–orbit coupling or a Hubbard U. D3 adds an attraction between pairs of atoms, whose strength goes by their elements and their numbers of neighbours. It is used with Becke–Johnson damping and without its three-body term. D4 has one, but its pair terms differ too, since they depend on charges and have other fitted numbers. In the binding between layers, chains or molecules, that difference outweighed the triples in about half of 38 crystals that we compared. For some elements the pairs' strength can change abruptly with the number of neighbours, which put steps of up to 75 meV per atom in the energies of their measured crystals as we scaled the cells. Such steps turned up with Cr, Mn, Fe, Co, Ni, Ge, Mo, Tc, Ru, Pd, In, Sn, W, Re, Tl and Pb, though seldom with some of them.", "caveats": ["The steps are smaller in alloys. The energy above competing phases mostly cancels these steps. A frozen 4f shell overstates the lanthanides' contraction. In our r²SCAN tests against measured cells, insulators' volumes were typically 2% too large with Pr or Nd and 1 to 2% too small with Dy to Tm, against 0.5% too large with Y, La or Lu.", "Our PAW files hold the 4f electrons of Tm in the core, as those of a trivalent ion, so its 4f moments and levels are left out unless a method treats that shell by name."]}, "notes": ["Tm is calculated as trivalent, with its 4f electrons held in the core, so their moment and levels are left out. Its PAW file is pslibrary's, regenerated by Quantum ESPRESSO 7.5's atomic code with an added f projector that was set by agreement with VASP."], "caution": "Some of these results are doubtful; see the notes after them.", "values": {"volume_Å3_per_atom": 29.93, "density_g_per_cm3": 9.37, "formation_energy_eV_per_atom": 0.0, "band_gap_eV": 0.0, "magnetic_order_without_4f_moments": "ferromagnetic", "net_spin_moment_without_4f_moments_μB_per_formula_unit": 0.59, "largest_atomic_spin_moment_without_4f_moments_μB": 0.33}, "structure": {"cell": {"a": 3.506, "c": 5.622}, "sites": [["Tm", "2c", "1/3", "2/3", 0.25]], "relaxed_in": "r²SCAN+D3", "starting_structure": "a measured one from the Crystallography Open Database", "before_relaxation": {"space_group": "P6_3/mmc", "cell": {"a": 3.543, "c": 5.571}, "sites": [["Tm", "2c", "1/3", "2/3", 0.25]]}}, "measured": ["Measured at an unlisted temperature: a = 3.543 Å and c = 5.571 Å (Harris and Raynor, Journal of the Less-Common Metals 17, 336, 1969; COD 1540058). The relaxed volume is 1.2% smaller."], "notes_on_the_results": {"notes": ["Relaxed Tm: space group P6_3/mmc, 2 atoms in the primitive cell, 29.93 Å³ per atom, 9.37 g/cm³", "Neighbours: Tm has 12 Tm (6 at 3.46 and 6 at 3.51 Å) [anticuboctahedron].", "Formation energy: 0.000 eV per atom, from hcp Tm (space group P6_3/mmc, with weak ferromagnetic 5d moments in r²SCAN+D3).", "Holding 4f in the core leaves false steps in formation energy. Beyond La's own error against measurement, our sesquioxides in plain r²SCAN are bound too weakly by 0.4 eV for each Pr, 0.25 for Nd and 0.1 for Sm, and too strongly for Dy, Ho and Tm. The steps are smaller in alloys. The energy above competing phases mostly cancels these steps. A frozen 4f shell overstates the lanthanides' contraction. In our r²SCAN tests against measured cells, insulators' volumes were typically 2% too large with Pr or Nd and 1 to 2% too small with Dy to Tm, against 0.5% too large with Y, La or Lu.", "Magnetism: ferromagnetic, with a net moment of 0.59 μB per formula unit (μ₀M = 0.229 T). The moments within atomic spheres, whose radii are about 0.4 of each atom's shortest bond and so grow with it, are Tm 0.33 μB. Tm's 4f moment is left out, since its 4f electrons are held in the core.", "This is the lowest state found from seven collinear starts. On the structure relaxed from parallel spins, rougher runs with fewer k-points give the states these energies in meV per Tm, by the share of Tm–Tm pairs that are opposed: parallel, 0; half at 3.46 Å (0.2 μB on Tm), +9.2; no moments, +29. With each relaxed and with the full k-points, the best other state lies 7.4 meV per Tm higher.", "Band gap (r²SCAN+D3): none, so it is a metal. The density of states at the Fermi level, averaged over about 0.1 eV, is 0.84 per eV per atom. Its spin polarisation is 3%, in favour of the minority spin."], "on_the_method": {"caveats": ["Holding 4f in the core leaves false steps in formation energy. Beyond La's own error against measurement, our sesquioxides in plain r²SCAN are bound too weakly by 0.4 eV for each Pr, 0.25 for Nd and 0.1 for Sm, and too strongly for Dy, Ho and Tm."]}}, "run_times": {"this_calculation": ["Our DFT code, r²SCAN+D3 single point (2 atoms, 196 k-points, spin-polarised): 4 s on 4 vCPUs (AMD EPYC).", "Our DFT code, r²SCAN+D3 single point, 13 runs: from 2 s (2 atoms, 1,152 k-points, light settings) to 81 s (4 atoms, 576 k-points, spin-polarised, light settings) on 16 vCPUs, summing to 5.6 min.", "Our DFT code, r²SCAN+D3 relaxation, 6 runs (spin-polarised): from 17 s (2 atoms, 4,332 k-points, 5 steps) to 80 s (2 atoms, 1,764 k-points, 6 steps) on 16 vCPUs, summing to 3.8 min.", "Our DFT code, r²SCAN+D3 single point with band energies (2 atoms, 4,332 k-points, bands at 300 k-points, spin-polarised): 25 s on 16 vCPUs (Intel Xeon).", "s-dftd3, D3 dispersion energies at several volumes (2 atoms): 1 s on 4 vCPUs (AMD EPYC).", "Together these used 2.6 vCPU-hours."]}}